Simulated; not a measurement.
{"formula": "Cr2(PO4)Br", "space_group": "P2_1/c", "property": "electronic permittivity and Born charges", "method": {"name": "HSE06 perturbation theory, with the ions held, on the structure from r²SCAN+U (U = 1 eV on Cr), in its magnetic order and averaged over that order's domains", "program": "dft", "known_error": "In our tests of HSE06 on 15 magnetic insulators, beside four in which it gave no value or didn't finish, the electronic permittivity was typically 6% from the measured one, and no crystal's mean error was much over 10%, except in two compounds of Eu, whose values were 20 and 51% too high."}, "notes": ["The indices and the reflectance, at normal incidence, hold well below the gap and above the vibrations, and the polarisability is by Clausius and Mossotti's relation. A single permittivity is a mean over directions, and the single index and the reflectance follow from the mean electronic permittivity. The principal indices are listed lowest first, and the birefringence is their spread.", "Tensors have x along a and y in the plane of a and b, and a Born tensor is that of the atom at its site's listed position, with a row for each direction of the field. An element's sites are numbered in the structure's order.", "The structure's stability wasn't tested in HSE06.", "The remaining notes are on the crystal's structure and ground state.", "In our tests on oxides, the gap in r²SCAN with a U missed measured ones by 0.5 eV on average, and was about as often too wide as too narrow.", "r²SCAN+U can choose the wrong magnetic order, or give one to a crystal that really has none."], "structure": {"cell": {"a": 6.405, "b": 11.63, "c": 6.228, "beta": 90.7}, "sites": [["Cr", "4e", 0.031, 0.103, 0.1529], ["Cr", "4e", 0.3569, 0.6125, 0.9952], ["P", "4e", 0.1435, 0.1284, 0.634], ["O", "4e", 0.0418, 0.6164, 0.0298], ["O", "4e", 0.0853, 0.0612, 0.8396], ["O", "4e", 0.189, 0.2519, 0.6813], ["O", "4e", 0.3346, 0.0665, 0.5311], ["Br", "4e", 0.3742, 0.6658, 0.5018]], "relaxed_in": "r²SCAN+U (U = 1 eV on Cr)", "starting_structure": "a calculated one from the Materials Project"}, "values": {"electronic_permittivity": 3.42, "refractive_index": 1.85, "principal_refractive_indices": [1.799, 1.864, 1.886], "birefringence": 0.088, "reflectance_below_the_gap": 0.089, "electronic_polarisability_Å3_per_formula_unit": 12.4, "electronic_permittivity_tensor": [[3.24, 0, 0.02], [0, 3.47, 0], [0.02, 0, 3.56]], "born_charges_e": [{"site": "Cr1", "mean": 2.22, "tensor": [[1.71, 0.29, -0.01], [0.36, 2.46, 0.14], [-0.14, 0.05, 2.49]]}, {"site": "Cr2", "mean": 2.3, "tensor": [[2.47, -0.16, -0.14], [-0.07, 2.5, -0.04], [-0.15, -0.1, 1.92]]}, {"site": "P", "mean": 3.89, "tensor": [[3.81, -0.17, -0.03], [-0.06, 3.92, -0.15], [0.1, -0.15, 3.94]]}, {"site": "O1", "mean": -1.81, "tensor": [[-2.23, 0.04, -0.45], [-0.04, -1.12, 0.04], [-0.45, 0.13, -2.09]]}, {"site": "O2", "mean": -1.85, "tensor": [[-1.17, -0.22, 0.43], [-0.25, -1.94, 0.39], [0.42, 0.5, -2.43]]}, {"site": "O3", "mean": -1.69, "tensor": [[-1.31, 0.23, -0.03], [0.18, -2.65, -0.14], [-0.04, -0.14, -1.12]]}, {"site": "O4", "mean": -1.95, "tensor": [[-2.57, 0.32, 0.38], [0.29, -2.01, -0.24], [0.37, -0.3, -1.28]]}, {"site": "Br", "mean": -1.1, "tensor": [[-0.7, -0.06, -0.15], [-0.11, -1.16, -0.03], [-0.12, 0.03, -1.44]]}]}, "ground_state": {"method": "r²SCAN+U", "program": "dft", "energy_above_hull_meV_per_atom": 12, "magnetic_order": "antiferromagnetic"}, "run_times": {"this_property": ["HSE06 single point (64 atoms, 4 k-points, spin-polarised): 36 min on 16 vCPUs (Intel Xeon).", "HSE06 DFPT permittivity and Born charges with their ground state (64 atoms, 4 k-points, further k-points of its own for the field's response, spin-polarised): 25 min on 32 vCPUs (Intel Xeon).", "Together these used 23 vCPU-hours."]}}